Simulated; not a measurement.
{"material": "amorphous SiO₂/largely crystalline HfO₂ with an oxide layer of Sm, at 10.9×10¹⁴ cations/cm²", "family": "thinner and thicker dipole layers between amorphous silica and largely crystalline hafnia", "design": {"dopant": "Sm", "codopant": null, "share": 50, "cations": 12}, "added_cations_1e14_per_cm2": {"Sm": 10.88}, "method": "Learned potentials made this structure. NEP89 quenched the two films, and PET-MAD relaxed them, and then, with every mass set to 25 u, melted the middle of the stack at 5000 K, held it at 3200 K for 4.5 ps, cooled it to 1400 K in 9 ps and then to 100 K, and relaxed it. r²SCAN in our DFT code at 500 eV (PAW, Γ point, dipole correction) then relaxed it for up to 12 steps, towards 0.12 eV/Å. Atoms tagged 0 stayed where the potentials put them, and those tagged 2 moved as one body. The undoped stacks' and crystalline oxides' values were calculated beforehand in our DFT code, with the same PAW files. A threshold shift is the vacuum step of a blank, which is the same stack with a layer of HfO₂, less this stack's. The learned potential is poor for open 4f shells, so it melted Y in place of Sm, and only the DFT relaxation tells the two apart. There Sm is trivalent, with its 4f electrons held in the core, so their levels are left out of the gap. The blank's layer has as many cations as this one. What HSE06 adds to the blank is taken from a blank with eight. No cell was tested for whether bonds still join the silica to the hafnia.", "check_against_measurements": "At this dose the method failed its check. With La, Al and Y, mean shifts from the blank were 0.37 V off, where predicting no shift gives 0.29, though the three came out in the measured order. From the stack with no layer, which wasn't the check's zero, they were 0.20 V off. The measured values were interpolated or scaled from other doses, and the other elements and quantities are unchecked at this one. No measured shift was compared for Sm.", "limits": "There is no silicon channel, gate metal or fixed charge, and the layer was put at the interface by hand. The potentials have no explicit long-range electrostatics. PET-MAD's energies favour large dipoles more than r²SCAN's do, so it probably exaggerates differences between layers. The slab's free faces can set its gap. The melt's height is fixed by an assumed volume for each oxide, which the added thickness mostly repeats.", "note": "This is one small glass. Its step scatters from glass to glass by 0.6 to 1.2 V, depending on the layer, so only the mean of many is a prediction. A state's shares are as our DFT code divides it among the atoms, and another division would give other shares.", "caution": "Some of these results are doubtful; see the notes after them.", "zero_of_the_shifts": "The blank only adds HfO₂ to HfO₂, which should shift nothing, yet its vacuum step lies 0.41 ± 0.05 V from that of the stack with no layer, for an unknown cause. So the zero of these shifts is unsure by about that much, and those from the blank were mostly more negative than the measured ones.", "threshold_shift_of_all_cells_V": {"mean": -0.687, "standard_error": 0.083, "cells": 125, "mean_from_the_stack_with_no_layer": -0.275}, "r2SCAN": {"vacuum_step_hafnia_less_silica_eV": -0.423, "slab_gap_eV": 3.93, "highest_filled_state_shares": {"O": 0.92, "Si": 0.0, "Hf": 0.01, "Sm": 0.08}, "lowest_empty_state_shares": {"O": 0.57, "Si": 0.04, "Hf": 0.03, "Sm": 0.36}, "threshold_shift_V": -1.515, "largest_force_left_eV_per_angstrom": 0.145, "dopants": {"Sm": {"effective_coordination_number": 5.18, "oxygen_bond_angstrom": 2.32, "share_of_its_oxygens_on_Si": 0.32, "share_of_its_oxygens_on_Hf": 0.51}}, "Si_O_Si_bridges": 43, "oxygens_on_one_Si": 10, "O_O_bonds": 0}, "structure_from_the_learned_potentials": {"cell_angstrom": [10.5, 10.5, 31.0], "elements": "O O Si O O O O Si O O O Si O O O Si O Si Si O O O O O O O Si O Si Si O O O Si O O Si O Si O Si O O O O Si O O Si O Si O O O O Si O O Si O O Si Si O O Si Si O Si Si O O O Hf O Hf O Hf Hf Hf Hf Hf O O O O O Hf O O O O O O O Hf O Hf O Hf O Hf O O Hf O Hf O Hf O O O Hf O O O O Hf O O O O O Hf O Hf Hf O O O Hf O Hf O O O O Hf O Hf O O O O O Sm O O Sm O Sm O O O Sm Sm Sm Sm O O O Sm Sm O Sm Sm O O O O O O Sm O", "tags": "011101100111100111110100110110010101000001100110000011000111101100001101111222121222221211121211222122211122121111222122121211211211111122222121111111111111111111111111111111", "positions_angstrom": [[8.967, 6.445, 8.382], [5.501, 1.748, 14.975], [2.309, 2.13, 13.793], [5.114, 6.623, 10.024], [9.405, 0.626, 8.269], [7.355, 9.21, 12.913], [9.355, 5.273, 10.615], [9.169, 3.607, 6.514], [5.308, 5.463, 5.555], [9.798, 2.554, 11.476], [2.99, 0.865, 14.591], [8.236, 8.758, 11.698], [1.766, 9.262, 12.482], [7.286, 8.563, 8.146], [1.901, 3.538, 7.796], [0.748, 2.045, 11.083], [0.595, 0.678, 10.181], [2.011, 4.3, 9.186], [9.831, 10.309, 9.634], [2.799, 9.468, 9.9], [4.008, 9.13, 7.635], [3.579, 4.726, 9.311], [6.119, 5.39, 7.987], [0.86, 5.498, 9.056], [4.119, 0.108, 11.739], [5.19, 9.86, 15.702], [3.455, 10.267, 8.631], [5.892, 3.916, 12.558], [3.053, 9.362, 11.524], [6.698, 5.622, 6.436], [3.082, 10.198, 5.473], [9.796, 8.737, 9.147], [2.336, 0.606, 7.807], [4.342, 0.764, 15.533], [7.866, 4.524, 6.088], [3.417, 3.281, 13.494], [9.377, 0.523, 6.642], [7.292, 7.122, 6.08], [1.704, 3.716, 6.193], [3.676, 7.601, 5.34], [1.979, 0.696, 6.212], [1.603, 1.652, 12.426], [5.905, 6.555, 12.638], [3.804, 6.419, 7.52], [4.608, 0.813, 9.153], [4.27, 3.758, 12.207], [6.438, 1.313, 11.094], [8.884, 2.026, 6.189], [8.414, 7.812, 9.057], [9.402, 3.874, 8.099], [4.685, 5.792, 8.711], [0.396, 0.261, 6.064], [1.57, 3.253, 10.341], [4.207, 2.649, 11.056], [2.661, 4.949, 5.63], [9.754, 5.168, 9.004], [0.123, 4.007, 5.831], [0.126, 5.647, 13.132], [9.407, 5.894, 12.135], [3.858, 7.977, 11.857], [7.682, 7.792, 10.5], [7.172, 8.71, 6.512], [6.554, 5.253, 13.34], [8.098, 5.102, 12.781], [8.358, 9.813, 6.143], [4.127, 9.036, 6.019], [3.829, 6.07, 5.937], [2.122, 2.226, 5.636], [4.655, 6.64, 11.586], [4.89, 1.178, 10.751], [5.762, 9.239, 5.846], [8.91, 10.111, 11.013], [9.055, 4.635, 19.819], [7.347, 3.184, 20.132], [3.912, 1.78, 21.784], [3.9, 9.436, 24.126], [0.399, 5.555, 25.606], [2.148, 1.599, 25.229], [3.902, 8.471, 20.283], [7.396, 4.192, 24.136], [5.661, 5.834, 21.505], [2.149, 6.852, 25.234], [9.139, 5.602, 23.654], [7.401, 8.0, 25.66], [9.136, 0.351, 23.642], [0.398, 7.997, 25.656], [2.147, 9.76, 20.135], [0.398, 4.189, 24.131], [7.452, 9.711, 21.945], [9.179, 9.821, 19.927], [2.343, 1.84, 19.722], [5.651, 8.321, 23.845], [5.669, 7.224, 19.821], [2.147, 5.601, 23.65], [0.358, 9.698, 21.972], [0.388, 8.45, 20.305], [7.396, 2.747, 25.658], [7.398, 9.438, 24.126], [9.145, 3.075, 23.842], [9.151, 5.858, 21.509], [9.148, 8.322, 23.842], [0.397, 9.437, 24.127], [7.393, 0.305, 25.6], [7.323, 1.758, 21.709], [7.438, 8.462, 20.262], [7.67, 0.825, 16.714], [9.144, 1.601, 25.228], [5.647, 3.075, 23.844], [2.156, 0.644, 21.584], [5.65, 5.604, 23.652], [3.896, 9.713, 21.99], [9.034, 2.023, 19.925], [8.87, 4.974, 17.765], [5.561, 4.435, 20.044], [3.9, 0.302, 25.599], [2.15, 3.072, 23.839], [0.399, 2.745, 25.651], [9.132, 0.67, 21.488], [5.646, 0.352, 23.64], [3.899, 7.996, 25.656], [7.435, 4.438, 21.894], [2.149, 8.322, 23.842], [0.419, 6.967, 21.735], [5.65, 6.851, 25.238], [5.655, 9.766, 20.132], [3.916, 3.216, 20.344], [5.646, 1.598, 25.229], [0.367, 4.478, 21.92], [3.919, 6.94, 21.692], [0.39, 0.304, 25.598], [5.649, 0.645, 21.579], [0.241, 0.968, 17.365], [2.153, 5.821, 21.501], [9.164, 7.303, 19.946], [9.574, 9.848, 15.129], [0.441, 1.7, 21.675], [7.395, 5.555, 25.616], [9.147, 6.852, 25.238], [3.895, 2.744, 25.658], [3.898, 4.188, 24.133], [2.145, 0.349, 23.646], [0.372, 5.317, 17.438], [3.898, 5.554, 25.608], [7.378, 6.972, 21.713], [7.193, 8.941, 18.192], [9.239, 9.781, 17.558], [8.088, 1.912, 14.12], [9.349, 7.596, 12.291], [5.641, 7.151, 17.545], [9.188, 3.829, 15.983], [0.531, 4.96, 15.182], [5.594, 1.876, 19.732], [3.958, 8.973, 18.263], [0.658, 8.783, 18.18], [6.977, 3.121, 15.899], [0.416, 8.399, 13.907], [1.946, 6.921, 17.565], [0.435, 3.186, 20.093], [7.392, 3.541, 18.05], [3.891, 1.128, 17.066], [3.896, 4.426, 22.016], [2.131, 0.185, 18.121], [9.912, 1.647, 15.506], [3.86, 6.167, 17.21], [5.756, 0.135, 18.056], [7.137, 10.459, 14.657], [3.793, 5.278, 11.901], [2.323, 4.47, 19.984], [1.168, 7.088, 15.401], [6.434, 5.007, 14.887], [7.685, 6.349, 17.26], [1.181, 2.808, 14.759], [7.819, 2.564, 12.083], [2.141, 7.232, 19.887]]}, "structure_after_r2SCAN": {"cell_angstrom": [10.5, 10.5, 31.0], "elements": "O O Si O O O O Si O O O Si O O O Si O Si Si O O O O O O O Si O Si Si O O O Si O O Si O Si O Si O O O O Si O O Si O Si O O O O Si O O Si O O Si Si O O Si Si O Si Si O O O Hf O Hf O Hf Hf Hf Hf Hf O O O O O Hf O O O O O O O Hf O Hf O Hf O Hf O O Hf O Hf O Hf O O O Hf O O O O Hf O O O O O Hf O Hf Hf O O O Hf O Hf O O O O Hf O Hf O O O O O Sm O O Sm O Sm O O O Sm Sm Sm Sm O O O Sm Sm O Sm Sm O O O O O O Sm O", "tags": "011101100111100111110100110110010101000001100110000011000111101100001101111222121222221211121211222122211122121111222122121211211211111122222121111111111111111111111111111111", "positions_angstrom": [[8.967, 6.445, 8.382], [5.561, 1.748, 14.669], [2.399, 2.036, 13.716], [5.091, 6.659, 10.0], [9.405, 0.626, 8.269], [7.332, 9.011, 12.828], [9.324, 5.189, 10.604], [9.169, 3.607, 6.514], [5.308, 5.463, 5.555], [9.929, 2.542, 11.489], [3.09, 0.768, 14.48], [8.265, 8.714, 11.625], [1.783, 9.368, 12.431], [7.286, 8.563, 8.146], [1.901, 3.538, 7.796], [0.84, 2.005, 11.043], [0.625, 0.648, 10.141], [2.025, 4.303, 9.18], [9.845, 10.298, 9.62], [2.805, 9.472, 9.886], [4.008, 9.13, 7.635], [3.592, 4.721, 9.3], [6.119, 5.39, 7.987], [0.86, 5.498, 9.056], [4.186, 0.099, 11.711], [5.3, 9.868, 15.554], [3.455, 10.267, 8.631], [5.917, 4.045, 12.732], [3.075, 9.399, 11.499], [6.698, 5.622, 6.436], [3.082, 10.198, 5.473], [9.801, 8.726, 9.125], [2.336, 0.606, 7.807], [4.479, 0.774, 15.361], [7.866, 4.524, 6.088], [3.437, 3.276, 13.484], [9.377, 0.523, 6.642], [7.292, 7.122, 6.08], [1.704, 3.716, 6.193], [3.676, 7.601, 5.34], [1.979, 0.696, 6.212], [1.767, 1.596, 12.31], [5.879, 6.662, 12.584], [3.804, 6.419, 7.52], [4.608, 0.813, 9.153], [4.342, 3.785, 12.253], [6.523, 1.232, 11.041], [8.884, 2.026, 6.189], [8.414, 7.812, 9.057], [9.402, 3.874, 8.099], [4.685, 5.792, 8.711], [0.396, 0.261, 6.064], [1.647, 3.223, 10.309], [4.391, 2.685, 11.087], [2.661, 4.949, 5.63], [9.754, 5.168, 9.004], [0.123, 4.007, 5.831], [0.198, 5.7, 13.033], [9.447, 5.929, 12.075], [3.779, 7.966, 11.836], [7.664, 7.74, 10.467], [7.172, 8.71, 6.512], [6.583, 5.459, 13.371], [8.109, 5.276, 12.776], [8.358, 9.813, 6.143], [4.127, 9.036, 6.019], [3.829, 6.07, 5.937], [2.122, 2.226, 5.636], [4.625, 6.667, 11.557], [4.965, 1.167, 10.737], [5.762, 9.239, 5.846], [8.905, 10.093, 10.975], [9.195, 4.793, 19.641], [7.58, 3.339, 20.008], [4.149, 1.937, 21.62], [4.156, 9.577, 23.957], [0.655, 5.696, 25.437], [2.403, 1.74, 25.06], [4.183, 8.582, 20.167], [7.652, 4.333, 23.967], [5.917, 5.97, 21.355], [2.404, 6.992, 25.065], [9.394, 5.743, 23.486], [7.656, 8.141, 25.492], [9.392, 0.492, 23.474], [0.654, 8.138, 25.488], [2.403, 9.873, 19.998], [0.654, 4.33, 23.962], [7.709, 9.866, 21.796], [9.436, 9.91, 19.78], [2.634, 1.971, 19.508], [5.907, 8.462, 23.676], [5.939, 7.326, 19.686], [2.403, 5.742, 23.482], [0.619, 9.861, 21.825], [0.644, 8.57, 20.21], [7.652, 2.888, 25.49], [7.654, 9.579, 23.957], [9.4, 3.216, 23.674], [9.404, 5.986, 21.352], [9.403, 8.462, 23.673], [0.653, 9.578, 23.959], [7.648, 0.446, 25.432], [7.571, 1.91, 21.557], [7.683, 8.591, 20.163], [7.802, 0.945, 16.518], [9.4, 1.742, 25.06], [5.902, 3.216, 23.676], [2.396, 0.8, 21.41], [5.905, 5.745, 23.484], [4.148, 9.866, 21.835], [9.206, 2.146, 19.692], [9.048, 5.084, 17.577], [5.805, 4.575, 19.903], [4.155, 0.443, 25.43], [2.406, 3.213, 23.671], [0.654, 2.886, 25.483], [9.382, 0.813, 21.286], [5.901, 0.493, 23.472], [4.154, 8.137, 25.488], [7.686, 4.574, 21.75], [2.404, 8.463, 23.673], [0.659, 7.105, 21.622], [5.906, 6.992, 25.07], [5.904, 9.89, 20.025], [4.164, 3.354, 20.156], [5.902, 1.739, 25.06], [0.636, 4.618, 21.687], [4.203, 7.08, 21.587], [0.646, 0.445, 25.43], [5.886, 0.803, 21.437], [0.356, 0.742, 17.223], [2.414, 5.937, 21.368], [9.415, 7.424, 19.804], [9.604, 9.753, 14.939], [0.68, 1.84, 21.408], [7.651, 5.696, 25.448], [9.403, 6.993, 25.069], [4.151, 2.885, 25.49], [4.154, 4.329, 23.964], [2.401, 0.49, 23.477], [0.605, 4.947, 17.48], [4.154, 5.695, 25.439], [7.635, 7.108, 21.592], [7.384, 9.015, 18.108], [9.469, 9.329, 17.305], [8.127, 2.031, 13.931], [9.452, 7.608, 12.116], [5.92, 7.222, 17.299], [9.253, 3.94, 15.799], [0.724, 4.855, 15.075], [5.838, 2.029, 19.591], [4.238, 8.976, 18.122], [0.955, 8.657, 18.097], [6.979, 3.241, 15.727], [0.516, 8.284, 13.838], [2.222, 6.648, 17.643], [0.684, 3.356, 19.72], [7.481, 3.816, 17.865], [4.124, 1.272, 16.868], [4.112, 4.556, 21.839], [2.363, 0.162, 17.912], [9.906, 1.58, 15.472], [4.182, 6.024, 17.09], [6.025, 0.298, 17.923], [7.206, 10.49, 14.426], [3.816, 5.277, 11.885], [2.636, 4.701, 19.725], [1.287, 6.992, 15.452], [6.517, 5.38, 14.941], [8.313, 6.745, 16.999], [1.272, 2.66, 14.68], [7.856, 2.737, 11.902], [2.425, 7.365, 19.854]]}, "notes_on_the_results": {"known_limit": "Where our DFT code holds a lanthanide's 4f shell in the core, it uses pslibrary's PAW files with an added f projector. That projector was set by agreement with VASP, so a repeat in VASP isn't wholly independent. "}, "run_times": ["melt and quench of 2 cells with the learned potential PET-MAD, 64 runs (174 atoms): 2,109 to 6,602 s each on 4 vCPUs (AMD EPYC, Intel Xeon).", "r²SCAN relaxation in our DFT code, 126 runs (174 atoms): 210 to 1,578 s each on 16 vCPUs (AMD EPYC, Intel Xeon).", "HSE06 single point in our DFT code, 4 runs (174 atoms): 785 to 1,140 s each on 16 vCPUs (AMD EPYC, Intel Xeon)."]}